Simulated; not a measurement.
{"material": "amorphous SiO₂/largely crystalline HfO₂ with an oxide layer of 50% Mo and 50% Ta", "family": "dipole layers between amorphous silica and largely crystalline hafnia", "design": {"dopant": "Mo", "codopant": "Ta", "share": 50}, "added_cations_1e14_per_cm2": {"Mo": 3.63, "Ta": 3.63}, "method": "Learned potentials made this structure. NEP89 quenched the two films, and PET-MAD relaxed them, and then, with every mass set to 25 u, melted the middle of the stack at 5000 K, held it at 3200 K for 4.5 ps, cooled it to 1400 K in 9 ps and then to 100 K, and relaxed it. r²SCAN at 500 eV (PAW, Γ point, dipole correction) then relaxed it for up to 12 steps, towards 0.12 eV/Å. Atoms tagged 0 stayed where the potentials put them, and those tagged 2 moved as one body. The undoped stacks' and crystalline oxides' values were calculated beforehand in the DFT code, with the same PAW files. A threshold shift is the vacuum step of a blank, which is the same stack with a layer of HfO₂, less this stack's.", "check_against_measurements": "This method missed its check: for six elements, differences between mean shifts were 0.32 V off, where 0.25 was allowed and predicting no change gives 0.44. That supports a large change's direction, and not its size. The other quantities are unchecked. No measured shift was compared for Mo.", "limits": "There is no silicon channel, gate metal or fixed charge, and the layer was put at the interface by hand. The potentials have no explicit long-range electrostatics. PET-MAD's energies favour large dipoles more than r²SCAN's do, so it probably exaggerates differences between layers. The slab's free faces can set its gap. The melt's height is fixed by an assumed volume for each oxide, which the added thickness mostly repeats.", "note": "This is one small glass. Its step scatters from glass to glass by 0.6 to 1.2 V, depending on the layer, so only the mean of many is a prediction. A state's shares are as the DFT code divides it among the atoms, and another division would give other shares.", "zero_of_the_shifts": "The blank only adds HfO₂ to HfO₂, which should shift nothing, yet its vacuum step lies 0.26 ± 0.05 V from that of the stack with no layer, for an unknown cause. So the zero of these shifts is unsure by about that much, and those from the blank were mostly more negative than the measured ones.", "threshold_shift_of_all_cells_V": {"mean": -0.344, "standard_error": 0.074, "cells": 125, "mean_from_the_stack_with_no_layer": -0.078}, "r2SCAN": {"vacuum_step_hafnia_less_silica_eV": -1.136, "slab_gap_eV": 2.039, "highest_filled_state_shares": {"Si": 0.0, "O": 0.95, "Hf": 0.05, "Ta": 0.0, "Mo": 0.0}, "lowest_empty_state_shares": {"Si": 0.0, "O": 0.37, "Hf": 0.03, "Ta": 0.04, "Mo": 0.56}, "threshold_shift_V": -1.265, "largest_force_left_eV_per_angstrom": 0.095, "dopants": {"Mo": {"effective_coordination_number": 4.13, "oxygen_bond_angstrom": 1.799, "share_of_its_oxygens_on_Si": 0.22, "share_of_its_oxygens_on_Hf": 0.44}, "Ta": {"effective_coordination_number": 4.97, "oxygen_bond_angstrom": 1.939, "share_of_its_oxygens_on_Si": 0.21, "share_of_its_oxygens_on_Hf": 0.58}}, "Si_O_Si_bridges": 42, "oxygens_on_one_Si": 12, "O_O_bonds": 0}, "structure_from_the_learned_potentials": {"cell_angstrom": [10.5, 10.5, 30.0], "elements": "Si O O O O O Si Si Si O O Si O O O O Si O Si O O Si Si O O O Si O O Si O O Si Si O Si O Si O O Si Si Si O O O O O Si O O O O O O O O O Si O O O Si O Si O Si O O O Si O Hf Hf Hf O O O O O O O O O O O O Hf Hf Hf O O Hf Hf Hf O Hf Hf O Hf Hf O O O O O Hf O O O Hf Hf O Hf O O O Hf O Hf O O O O O O O O Hf O O O O O O Hf Hf Hf O Hf O O O O O Ta O O O Mo O O O O O O O Ta Ta O Mo O Mo Mo O O O O O O Ta O O O", "tags": "111000101110100101011000000101000111100011001001010100101011011010010101222211222112211111121122212121211122111121112212211112222212212122211122111111111111111111111111111111", "positions_angstrom": [[9.734, 4.507, 11.1], [9.174, 5.183, 9.739], [2.714, 10.197, 10.415], [1.648, 9.165, 5.537], [3.771, 7.743, 5.159], [7.476, 1.032, 5.8], [1.677, 0.808, 13.483], [8.667, 5.42, 8.213], [4.592, 5.235, 12.48], [9.381, 8.834, 12.139], [2.585, 2.443, 10.789], [5.131, 8.196, 5.946], [7.417, 7.112, 12.949], [7.151, 5.95, 8.093], [3.136, 3.356, 7.102], [2.362, 2.973, 16.035], [9.757, 3.975, 6.191], [4.478, 6.758, 13.0], [4.71, 3.02, 7.074], [0.713, 0.1, 12.393], [1.995, 4.382, 9.207], [0.182, 9.459, 6.153], [2.316, 7.725, 5.855], [6.136, 0.165, 7.822], [9.752, 8.157, 5.816], [8.655, 4.036, 7.379], [6.038, 0.501, 6.262], [0.818, 8.54, 10.482], [9.465, 2.635, 5.386], [0.871, 3.082, 15.31], [4.958, 1.707, 6.136], [1.26, 6.576, 5.436], [10.224, 6.617, 6.001], [2.419, 8.617, 10.702], [10.089, 2.863, 16.218], [3.345, 1.03, 11.098], [4.904, 6.193, 15.797], [5.891, 5.716, 7.104], [1.317, 1.88, 8.404], [0.708, 3.971, 6.908], [5.747, 1.287, 9.071], [2.221, 4.029, 10.773], [0.189, 0.71, 8.563], [9.818, 6.382, 7.572], [6.088, 5.17, 11.862], [0.458, 9.828, 7.729], [9.933, 0.17, 5.437], [4.832, 0.954, 10.389], [9.016, 1.282, 6.153], [1.01, 2.253, 13.902], [6.062, 6.858, 5.93], [10.163, 0.29, 10.056], [9.345, 1.273, 7.774], [4.539, 5.926, 7.996], [3.411, 7.687, 9.805], [2.402, 7.455, 7.465], [8.836, 5.071, 12.305], [9.585, 5.311, 5.263], [10.464, 9.701, 11.276], [0.823, 4.565, 11.431], [4.741, 8.423, 7.517], [3.145, 0.928, 12.712], [7.364, 5.498, 12.84], [5.104, 2.772, 8.619], [3.234, 7.618, 13.578], [5.697, 9.625, 5.44], [1.774, 3.389, 7.973], [1.035, 4.69, 14.993], [5.662, 4.224, 6.505], [3.448, 4.854, 11.408], [3.788, 7.325, 8.272], [2.551, 8.203, 12.247], [4.595, 4.48, 24.401], [8.095, 9.732, 24.419], [6.345, 1.816, 23.304], [8.095, 0.7, 23.027], [2.711, 7.124, 21.185], [2.405, 6.591, 14.53], [6.347, 8.438, 24.788], [4.596, 3.227, 22.816], [8.099, 8.482, 22.834], [5.264, 9.713, 19.549], [9.742, 3.752, 19.173], [6.343, 5.627, 24.834], [6.342, 0.381, 24.84], [5.338, 0.98, 17.053], [9.985, 7.421, 14.598], [8.629, 3.586, 17.454], [4.494, 8.421, 20.677], [3.239, 4.901, 15.559], [2.753, 0.231, 17.254], [4.595, 0.7, 23.019], [0.605, 6.461, 15.966], [9.99, 5.855, 19.448], [4.595, 9.734, 24.416], [1.095, 0.701, 23.02], [1.095, 4.481, 24.407], [6.651, 6.078, 19.435], [4.598, 8.479, 22.833], [6.343, 0.741, 18.882], [8.094, 4.48, 24.405], [5.766, 9.33, 15.596], [2.845, 0.384, 24.837], [6.048, 4.491, 20.496], [2.661, 9.566, 20.53], [9.942, 5.72, 17.379], [2.847, 7.07, 23.313], [9.842, 3.188, 24.78], [7.387, 2.567, 16.034], [9.779, 2.183, 21.186], [4.613, 3.11, 20.694], [1.031, 2.931, 20.407], [9.848, 8.44, 24.79], [2.772, 5.92, 19.184], [7.636, 10.072, 20.288], [9.469, 2.891, 11.022], [8.096, 5.955, 23.021], [9.844, 1.818, 23.308], [3.586, 4.145, 19.208], [9.847, 7.071, 23.315], [2.847, 5.628, 24.834], [2.788, 2.282, 21.248], [6.512, 7.574, 21.111], [4.58, 6.762, 19.491], [1.716, 2.199, 18.74], [2.846, 3.188, 24.772], [1.091, 3.228, 22.822], [9.846, 0.383, 24.841], [2.845, 1.817, 23.303], [8.095, 3.228, 22.819], [7.652, 0.06, 17.417], [9.845, 5.628, 24.834], [1.097, 5.953, 23.02], [8.449, 7.609, 19.304], [1.096, 8.478, 22.833], [8.056, 3.266, 20.642], [1.095, 9.735, 24.415], [6.346, 7.07, 23.313], [6.344, 3.186, 24.773], [3.374, 2.11, 17.681], [8.331, 5.302, 20.456], [7.637, 2.4, 18.838], [4.597, 5.953, 23.016], [2.845, 8.44, 24.786], [9.973, 7.176, 21.248], [6.785, 0.447, 15.835], [1.766, 10.498, 14.852], [3.864, 8.323, 16.973], [5.75, 1.546, 14.406], [7.934, 1.91, 11.334], [4.651, 1.825, 19.21], [8.091, 9.93, 14.65], [7.456, 7.414, 15.45], [1.205, 8.369, 16.516], [4.718, 3.58, 16.342], [1.2, 4.966, 20.174], [6.844, 2.782, 12.298], [5.967, 3.283, 14.947], [1.206, 8.482, 20.746], [6.356, 7.603, 17.91], [5.897, 7.626, 16.246], [8.221, 0.511, 12.213], [8.428, 8.63, 20.768], [2.661, 9.323, 16.161], [3.584, 8.868, 14.511], [2.358, 5.777, 17.172], [1.073, 7.395, 19.181], [6.394, 1.978, 21.15], [7.327, 5.032, 17.874], [7.079, 4.717, 14.24], [8.591, 8.323, 13.813], [7.225, 1.524, 9.68], [4.392, 4.252, 13.803], [10.072, 9.57, 20.688]]}, "structure_after_r2SCAN": {"cell_angstrom": [10.5, 10.5, 30.0], "elements": "Si O O O O O Si Si Si O O Si O O O O Si O Si O O Si Si O O O Si O O Si O O Si Si O Si O Si O O Si Si Si O O O O O Si O O O O O O O O O Si O O O Si O Si O Si O O O Si O Hf Hf Hf O O O O O O O O O O O O Hf Hf Hf O O Hf Hf Hf O Hf Hf O Hf Hf O O O O O Hf O O O Hf Hf O Hf O O O Hf O Hf O O O O O O O O Hf O O O O O O Hf Hf Hf O Hf O O O O O Ta O O O Mo O O O O O O O Ta Ta O Mo O Mo Mo O O O O O O Ta O O O", "tags": "111000101110100101011000000101000111100011001001010100101011011010010101222211222112211111121122212121211122111121112212211112222212212122211122111111111111111111111111111111", "positions_angstrom": [[9.903, 4.48, 11.064], [9.267, 5.097, 9.699], [2.92, 10.221, 10.326], [1.648, 9.165, 5.537], [3.771, 7.743, 5.159], [7.476, 1.032, 5.8], [1.977, 0.744, 13.433], [8.667, 5.42, 8.213], [4.859, 5.243, 12.322], [9.609, 8.938, 12.158], [2.775, 2.428, 10.748], [5.131, 8.196, 5.946], [7.678, 7.231, 12.82], [7.151, 5.95, 8.093], [3.136, 3.356, 7.102], [2.846, 2.998, 16.018], [9.757, 3.975, 6.191], [4.715, 6.78, 12.781], [4.71, 3.02, 7.074], [0.946, 0.234, 12.291], [2.068, 4.378, 9.191], [0.182, 9.459, 6.153], [2.316, 7.725, 5.855], [6.136, 0.165, 7.822], [9.752, 8.157, 5.816], [8.655, 4.036, 7.379], [6.038, 0.501, 6.262], [0.998, 8.604, 10.484], [9.465, 2.635, 5.386], [1.362, 3.08, 15.304], [4.958, 1.707, 6.136], [1.26, 6.576, 5.436], [10.224, 6.617, 6.001], [2.591, 8.67, 10.707], [10.58, 2.823, 16.191], [3.548, 1.026, 11.06], [5.274, 6.253, 15.69], [5.891, 5.716, 7.104], [1.317, 1.88, 8.404], [0.708, 3.971, 6.908], [5.845, 1.333, 9.046], [2.4, 4.01, 10.735], [0.189, 0.71, 8.563], [9.818, 6.382, 7.572], [6.369, 5.225, 11.716], [0.458, 9.828, 7.729], [9.933, 0.17, 5.437], [5.055, 0.961, 10.418], [9.016, 1.282, 6.153], [1.453, 2.201, 13.936], [6.062, 6.858, 5.93], [10.215, 0.304, 10.058], [9.345, 1.273, 7.774], [4.539, 5.926, 7.996], [3.492, 7.661, 9.816], [2.402, 7.455, 7.465], [9.09, 5.165, 12.248], [9.585, 5.311, 5.263], [10.65, 9.768, 11.267], [0.994, 4.501, 11.408], [4.741, 8.423, 7.517], [3.434, 0.871, 12.663], [7.611, 5.624, 12.73], [5.104, 2.772, 8.619], [3.578, 7.672, 13.494], [5.697, 9.625, 5.44], [1.774, 3.389, 7.973], [1.494, 4.681, 14.938], [5.662, 4.224, 6.505], [3.67, 4.832, 11.296], [3.788, 7.325, 8.272], [2.774, 8.344, 12.269], [5.2, 4.416, 24.3], [8.7, 9.669, 24.318], [6.95, 1.752, 23.203], [8.7, 0.637, 22.925], [3.294, 7.044, 21.09], [2.765, 6.656, 14.468], [6.952, 8.375, 24.687], [5.201, 3.164, 22.715], [8.704, 8.418, 22.732], [5.886, 9.583, 19.427], [10.287, 3.7, 19.079], [6.948, 5.564, 24.732], [6.947, 0.318, 24.739], [5.874, 1.14, 17.071], [10.328, 7.417, 14.566], [9.11, 3.56, 17.364], [5.086, 8.334, 20.576], [3.676, 4.911, 15.452], [3.29, 0.304, 16.95], [5.2, 0.636, 22.918], [1.045, 6.502, 15.874], [10.575, 5.786, 19.354], [5.2, 9.671, 24.314], [1.7, 0.638, 22.918], [1.7, 4.418, 24.305], [7.221, 6.022, 19.343], [5.202, 8.416, 22.731], [6.882, 0.717, 18.879], [8.699, 4.416, 24.303], [6.186, 9.451, 15.695], [3.45, 0.321, 24.736], [6.637, 4.417, 20.381], [3.271, 9.485, 20.426], [10.451, 5.687, 17.304], [3.452, 7.006, 23.212], [10.447, 3.124, 24.678], [7.863, 2.631, 15.832], [10.358, 2.106, 21.081], [5.191, 3.043, 20.596], [1.604, 2.838, 20.286], [10.453, 8.377, 24.688], [3.345, 5.827, 19.045], [8.224, 10.001, 20.204], [9.569, 2.863, 11.086], [8.701, 5.892, 22.92], [10.449, 1.755, 23.207], [4.2, 4.03, 18.979], [10.452, 7.008, 23.213], [3.452, 5.565, 24.733], [3.365, 2.268, 21.161], [7.118, 7.512, 21.018], [5.147, 6.65, 19.426], [2.287, 2.086, 18.653], [3.451, 3.125, 24.67], [1.696, 3.164, 22.721], [10.451, 0.32, 24.739], [3.45, 1.754, 23.201], [8.7, 3.165, 22.718], [8.164, 0.114, 17.367], [10.45, 5.565, 24.733], [1.702, 5.889, 22.919], [9.028, 7.553, 19.193], [1.7, 8.415, 22.731], [8.653, 3.225, 20.547], [1.7, 9.671, 24.314], [6.951, 7.007, 23.211], [6.949, 3.123, 24.672], [3.993, 2.164, 17.624], [8.909, 5.256, 20.363], [8.142, 2.408, 18.744], [5.202, 5.89, 22.914], [3.45, 8.377, 24.685], [10.572, 7.095, 21.144], [7.259, 0.517, 15.802], [2.049, 10.25, 14.674], [4.303, 8.323, 16.941], [6.126, 1.484, 14.383], [7.983, 1.952, 11.324], [5.1, 1.64, 19.255], [8.5, 9.995, 14.598], [7.749, 7.492, 15.318], [1.652, 8.373, 16.521], [5.209, 3.628, 16.16], [1.808, 4.866, 20.032], [7.029, 2.861, 12.428], [6.402, 3.276, 14.737], [1.81, 8.408, 20.651], [6.832, 7.534, 17.818], [6.218, 7.689, 16.22], [8.139, 0.46, 12.053], [9.025, 8.562, 20.663], [3.1, 9.308, 16.049], [4.124, 8.836, 14.452], [2.843, 5.774, 17.089], [1.658, 7.319, 19.095], [6.978, 1.903, 21.032], [7.85, 5.022, 17.763], [7.368, 4.858, 14.135], [8.891, 8.324, 13.834], [7.305, 1.756, 9.615], [4.72, 4.274, 13.652], [10.664, 9.492, 20.627]]}, "run_times": ["melt and quench of 2 cells with the learned potential PET-MAD, 64 runs (174 atoms): 3,138 to 5,772 s each on 4 vCPUs (AMD EPYC, Intel Xeon).", "r²SCAN relaxation, 128 runs (174 atoms): 139 to 947 s each on 16 vCPUs (AMD EPYC, Intel Xeon).", "HSE06 single point, 4 runs (174 atoms): 534 to 1,585 s each on 16 vCPUs (AMD EPYC, Intel Xeon)."]}